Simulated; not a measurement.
{"material": "HfO2 with Ca on 3.12% of the cation sites and compensating vacancies on 1.56% of the O sites, stress-free", "series": ["Fluorite oxides with 1 Ca on cation sites and 1 anion vacancy, in a cell of 32 formula units, stress-free: the host changes", "HfO2 with 1 X on cation sites and 1 anion vacancy, in a cell of 32 formula units, stress-free: the element X changes", "HfO2 with n Ca on cation sites and n anion vacancies, in a cell of 32 formula units, stress-free: the number n changes"], "method": "Plane-wave PAW DFT in our DFT code, with static nuclei, in a neutral periodic cell of 32 formula units, Hf31CaO63. Structures were searched with the learned potential PET-MAD, which also proposed the steps, and relaxed on r²SCAN+rVV10's forces at the k-point (¼, ¼, ¼). Values in r²SCAN, PBEsol and LDA are each relaxed again in that functional, on its own lattice, and HSE06's are single points on the r²SCAN+rVV10 structures. Energies, gaps and charges are taken on four k-points that include Γ, after a search for lower electronic states, which also tries spin in the main method, and in the others if the gap is narrow. A gap is between the last filled and the first empty level there, a defect's included. The smooth cutoff is centred at 570 eV, or 510 eV in HSE06. The cell's edges are free and its angles held. The polar phase's long axis is a, its polar and spacer layers alternate along b, and its polar axis is c. Space groups are those of the pure oxides. The starting state was tested for a plateau by relaxing its atoms further, towards 0.001 eV/Å, and then its cell if they moved, and any fall of over 0.5 meV per formula unit was kept. The reversed states and any minimum on a route weren't tested so. The cations are in one fixed quasi-random arrangement. Coordinations are Hoppe's effective ones, with their weighted bond lengths. The dopants' and vacancies' sites aren't searched again in the reversed state, so it can differ in energy. Uniform reversal is a climbing elastic band on which the rows of anions along c are held in step, as is the ions' net shift along a and b. The atoms are otherwise free. A barrier is its top over the starting state. That top wasn't tested for a second unstable direction, so a lower way may lie beside it. The polarisation is half the charge that a reversal moves along c, by Berry phases. Those phases, and the images' and the reversed state's energies, are at (¼, ¼, ¼). The steepest slope is the field along c at which the band's own path would run downhill throughout. Nothing is relaxed in a field, so it only estimates the intrinsic coercive field. Real films switch by nuclei and moving walls, at lower fields. The free path holds no atoms, and its barrier depends on the cell's size. It was searched with PET-MAD, on which its way between the saddles rests. The other methods have only the saddle that is highest in the main one.", "known_errors": ["The checks against measurements give mean differences, for r²SCAN+rVV10 unless another method is named. Our marks were set beforehand. A value's is in brackets, and changes between compositions or stresses have to be within 50% of their size, with 80% going the right way.", "The polarisation by the tetragonal route, against spontaneous ones inferred from Y-doped HfO2 films: 12% off on 3 values (mark 20%). This met our marks.", "That polarisation, against √3 times the remanent one of (111) HfO2 films with Ce, Y or Zr: 2.1 times as large on 5 values (mark 20%); the changes are 46% off; 2 of 2 go the right way. This missed our marks. A remanent value counts only the part of a film that is polar and switches.", "The steepest slope of a uniform reversal's energy against its polarisation, on the route where it's least, against the coercive fields along c of (111) HfO2 films with Ce, Y or Zr: 7.7 times as large on 5 values (mark 50%). This missed our marks. Films switch by nuclei and moving walls.", "Barriers have no measured values. Other dopants weren't checked, nor the effects of vacancies or strain.", "VASP's r²SCAN+rVV10 differs by 4% on 22 barriers (of 74 meV per formula unit on average).", "In undoped crystals, on 24 barriers (of 106 meV per formula unit on average), the differences from the RPA are 5% for r²SCAN+rVV10, 7% for r²SCAN, 5% for PBEsol, 9% for LDA and 12% for HSE06.", "The free path is searched twice, the second time harder, and the lower sound one is kept. ", "Our DFT code warns that the Berry phases' mesh is coarse, but 2×2×4 k-points changed 15 polarisations by 0.3% at most.", "Another quasi-random arrangement of the dopants changed 48 uniform barriers by 11% on average, and 37 meV per formula unit at most."], "starting_state": {"r²SCAN+rVV10": {"a_b_c_A": [5.235, 5.021, 5.063], "volume_per_cation_site_A3": 33.27, "by_element": {"Ca": {"coordination": 5.9, "bond_A": 2.293, "bader_charge_e": 1.58}, "Hf": {"coordination": 6.7, "bond_A": 2.128, "bader_charge_e": 2.73}, "O": {"coordination": 3.4, "bond_A": 2.13, "bader_charge_e": -1.37}}, "mean_anion_shifts_from_fluorite_A": {"tetragonal_along_a": 0.343, "polar_along_c": 0.277, "antipolar_along_c": 0.277}}, "gap_eV": {"r²SCAN+rVV10": 4.05, "HSE06": 5.21}}, "uniform_reversal": {"by the tetragonal structure": {"motion": "The threefold oxygens go back through their fluorite sites, and the same layers end polar.", "barrier_meV_per_formula_unit": {"r²SCAN+rVV10": 65.6, "r²SCAN": 69.9, "PBEsol": 61.1, "LDA": 59.0, "HSE06": 60.1}, "HSE06_along_the_band": {"about": "The r²SCAN+rVV10 top is image 8, where the start is 0. HSE06 was run on each inner image whose r²SCAN+rVV10 energy over the start is positive and exceeds 80% of HSE06's at that top, and its highest counts as its top. Its own path wasn't relaxed.", "energy_by_image_meV_per_formula_unit": {"4": 51.5, "5": 55.7, "6": 54.1, "7": 57.9, "8": 60.1, "9": 52.9}}, "polarisation_uC_per_cm2": {"r²SCAN+rVV10": 49.4, "r²SCAN": 47.8, "PBEsol": 49.9, "LDA": 52.1}, "steepest_slope_as_a_field_there_and_back_MV_per_cm": {"r²SCAN+rVV10": [15.3, 12.5], "r²SCAN": [19.2, 13.5], "PBEsol": [14.5, 11.8], "LDA": [13.8, 12.3]}, "reversed_state's_energy_meV_per_formula_unit": {"r²SCAN+rVV10": 17.1, "r²SCAN": 16.2, "PBEsol": 15.2, "LDA": 15.9}, "r²SCAN+rVV10": {"tetragonal_minimum": "yes", "anions'_mean_travel_against_the_cations_A": 0.535, "effective_charge_of_an_anion_over_that_travel_e": -1.95, "images": {"charge_switched_uC_per_cm2": [0.0, 5.9, 11.7, 18.2, 25.3, 32.1, 42.5, 55.2, 66.2, 76.8, 85.2, 92.3, 98.8], "energy_meV_per_formula_unit": [0.0, 7.3, 24.4, 43.8, 56.8, 59.7, 57.2, 61.5, 65.6, 60.2, 43.6, 25.5, 17.1], "largest_force_left_eV_per_A": 0.03}}, "top": {"r²SCAN+rVV10": {"a_b_c_A": [5.193, 5.062, 5.066], "volume_per_cation_site_A3": 33.29, "by_element": {"Ca": {"coordination": 6.5, "bond_A": 2.309, "bader_charge_e": 1.58}, "Hf": {"coordination": 6.4, "bond_A": 2.126, "bader_charge_e": 2.73}, "O": {"coordination": 3.3, "bond_A": 2.13, "bader_charge_e": -1.37}}, "mean_anion_shifts_from_fluorite_A": {"tetragonal_along_a": 0.279, "polar_along_c": -0.075, "antipolar_along_c": -0.07}}, "gap_eV": {"r²SCAN+rVV10": 4.59, "HSE06": 5.75}}}, "with the layers changing roles": {"motion": "The spacer layers turn polar as the polar ones turn into spacers. Halfway is the Pbcn structure, or the tetragonal one where the antipolar shift vanishes.", "barrier_meV_per_formula_unit": {"r²SCAN+rVV10": 101.6, "r²SCAN": 74.5, "PBEsol": 98.1, "HSE06": 61.5}, "HSE06_along_the_band": {"about": "The r²SCAN+rVV10 top is image 8, where the start is 0. HSE06 was run on each inner image whose r²SCAN+rVV10 energy over the start is positive and exceeds 80% of HSE06's at that top, and its highest counts as its top. Its own path wasn't relaxed.", "energy_by_image_meV_per_formula_unit": {"2": 35.1, "3": 51.6, "4": 46.5, "5": 34.5, "6": 23.0, "7": 37.7, "8": 57.9, "9": 61.5, "10": 46.7}}, "another_way": "In r²SCAN+rVV10 this band keeps an antipolar shift halfway, as the Pbcn structure does. A second band to the same state, begun by the tetragonal structure, has a barrier of 73.9 meV per formula unit. So this route's other values aren't for the lowest way to that state.", "polarisation_uC_per_cm2": {"r²SCAN+rVV10": 50.3, "r²SCAN": 48.3, "PBEsol": 50.4, "LDA": 52.7}, "steepest_slope_as_a_field_there_and_back_MV_per_cm": {"r²SCAN+rVV10": [18.0, 16.2], "r²SCAN": [15.1, 12.9], "PBEsol": [17.4, 15.4]}, "reversed_state's_energy_meV_per_formula_unit": {"r²SCAN+rVV10": 17.7, "r²SCAN": 16.9, "PBEsol": 18.1, "LDA": 20.2}, "no_field": "In LDA the band takes another way, or is too irregular for one.", "antipolar_shift_near_halfway_A": {"r²SCAN+rVV10": 0.39, "r²SCAN": 0.4, "PBEsol": 0.39, "LDA": 0.02}, "r²SCAN+rVV10": {"anions'_mean_travel_against_the_cations_A": 0.545, "effective_charge_of_an_anion_over_that_travel_e": -1.95, "images": {"charge_switched_uC_per_cm2": [0.0, 10.0, 20.6, 31.2, 41.3, 46.6, 50.7, 54.4, 62.0, 70.0, 79.8, 90.7, 100.7], "energy_meV_per_formula_unit": [0.0, 16.3, 55.1, 85.4, 95.2, 92.2, 88.8, 94.3, 101.6, 94.1, 67.3, 32.1, 17.7], "largest_force_left_eV_per_A": 0.03}}, "top": {"r²SCAN+rVV10": {"a_b_c_A": [5.508, 5.005, 5.135], "volume_per_cation_site_A3": 35.39, "by_element": {"Ca": {"coordination": 5.5, "bond_A": 2.288, "bader_charge_e": 1.59}, "Hf": {"coordination": 5.7, "bond_A": 2.081, "bader_charge_e": 2.73}, "O": {"coordination": 2.9, "bond_A": 2.086, "bader_charge_e": -1.37}}, "mean_anion_shifts_from_fluorite_A": {"tetragonal_along_a": 0.477, "polar_along_c": -0.068, "antipolar_along_c": 0.316}}, "gap_eV": {"r²SCAN+rVV10": 4.17, "HSE06": 5.33}}}, "across the cation planes": {"motion": "The threefold oxygens go on through a plane of cations, by the Pbcm structure. That moves charge the opposite way to the other two routes.", "barrier_meV_per_formula_unit": {"r²SCAN+rVV10": 165.7, "r²SCAN": 178.0, "PBEsol": 167.4, "LDA": 164.6, "HSE06": 195.1}, "polarisation_uC_per_cm2": {"r²SCAN+rVV10": 66.4, "r²SCAN": 67.6, "PBEsol": 66.3, "LDA": 66.1}, "steepest_slope_as_a_field_there_and_back_MV_per_cm": {"r²SCAN+rVV10": [18.4, 18.3], "r²SCAN": [19.1, 19.1], "PBEsol": [18.7, 18.6], "LDA": [19.1, 19.1]}, "reversed_state's_energy_meV_per_formula_unit": {"r²SCAN+rVV10": -0.1, "r²SCAN": -0.1, "PBEsol": -0.1, "LDA": -0.1}, "r²SCAN+rVV10": {"anions'_mean_travel_against_the_cations_A": 0.692, "effective_charge_of_an_anion_over_that_travel_e": -2.02, "images": {"charge_switched_uC_per_cm2": [0.0, 7.3, 17.5, 31.2, 47.9, 66.4, 84.9, 101.6, 115.3, 125.5, 132.8], "energy_meV_per_formula_unit": [0.0, 9.4, 41.8, 93.3, 143.5, 165.4, 143.4, 93.2, 41.9, 9.3, -0.1], "largest_force_left_eV_per_A": 0.05}}, "top": {"r²SCAN+rVV10": {"a_b_c_A": [5.268, 4.981, 4.958], "volume_per_cation_site_A3": 32.52, "by_element": {"Ca": {"coordination": 5.3, "bond_A": 2.274, "bader_charge_e": 1.58}, "Hf": {"coordination": 6.1, "bond_A": 2.11, "bader_charge_e": 2.71}, "O": {"coordination": 3.1, "bond_A": 2.1, "bader_charge_e": -1.36}}, "mean_anion_shifts_from_fluorite_A": {"tetragonal_along_a": 0.355, "polar_along_c": 0.61, "antipolar_along_c": 0.61}}, "gap_eV": {"r²SCAN+rVV10": 3.79, "HSE06": 4.89}}}}, "easiest_uniform_route": {"r²SCAN+rVV10": "by the tetragonal structure", "r²SCAN": "by the tetragonal structure", "PBEsol": "by the tetragonal structure", "HSE06": "by the tetragonal structure or with the layers changing roles (within 2 meV)", "note": "r²SCAN+rVV10 counts the second band with the layers changing roles. The other methods have only the first bands."}, "lowest_free_path_found": {"search": "PET-MAD relaxed 14 paths, towards 3 reversed states. The one that was kept, by its r²SCAN+rVV10 top, began as the route across the cation planes, taken by single rows of oxygen. It has 9 high summits in PET-MAD, of which r²SCAN+rVV10 refined 1. No path began from the second, lower band with the layers changing roles, which might have led to a lower one.", "barrier_meV_per_formula_unit": {"r²SCAN+rVV10": 56.2, "r²SCAN": 60.3, "PBEsol": 55.0, "LDA": 54.8, "HSE06": 65.5}, "PET-MAD": {"deepest_well_on_the_way_under_both_polar_states_meV_per_formula_unit": 11}, "r²SCAN+rVV10": {"barrier_eV_per_cell": 1.8, "barrier_over_the_lowest_uniform_one": 0.86, "rows_of_oxygen_at_the_top": {"under a fifth of the way": 0, "on their way": 3, "over four fifths of the way": 5}}, "top": {"r²SCAN+rVV10": {"a_b_c_A": [5.23, 4.991, 5.062], "volume_per_cation_site_A3": 33.03, "by_element": {"Ca": {"bond_A": 2.289, "bader_charge_e": 1.58}, "Hf": {"coordination": 6.6, "bond_A": 2.127, "bader_charge_e": 2.72}, "O": {"coordination": 3.4, "bond_A": 2.126, "bader_charge_e": -1.36}}, "mean_anion_shifts_from_fluorite_A": {"tetragonal_along_a": 0.316, "polar_along_c": 0.798, "antipolar_along_c": 0.793}}, "gap_eV": {"r²SCAN+rVV10": 4.19, "HSE06": 5.35}}}, "changes": {"from": "HfO2, stress-free", "the barrier to uniform reversal by the tetragonal structure, in meV per formula unit": {"r²SCAN+rVV10": -20.0, "r²SCAN": -14.7, "PBEsol": -18.7, "LDA": -19.9, "HSE06": -20.1, "methods_agree_on_the_sign": "yes"}, "the barrier to uniform reversal with the layers changing roles, in meV per formula unit": {"r²SCAN+rVV10": 8.8, "r²SCAN": 9.0, "PBEsol": 7.8, "HSE06": 9.5, "methods_agree_on_the_sign": "yes among these, but there is no value in LDA"}, "the barrier to uniform reversal across the cation planes, in meV per formula unit": {"r²SCAN+rVV10": -2.0, "r²SCAN": -4.0, "PBEsol": -3.1, "LDA": -1.6, "HSE06": -5.0, "methods_agree_on_the_sign": "too close to tell"}, "the barrier on the lowest free path found, in meV per formula unit": {"r²SCAN+rVV10": -4.7, "r²SCAN": -5.1, "PBEsol": -5.0, "LDA": -4.9, "methods_agree_on_the_sign": "yes"}, "the polarisation that reverses by the tetragonal structure, in μC/cm²": {"r²SCAN+rVV10": -4.5, "r²SCAN": -4.4, "PBEsol": -4.5, "LDA": -4.8, "methods_agree_on_the_sign": "yes"}, "the polarisation that reverses across the cation planes, in μC/cm²": {"r²SCAN+rVV10": -1.8, "r²SCAN": -1.7, "PBEsol": -1.4, "LDA": -1.3, "methods_agree_on_the_sign": "yes"}}, "r²SCAN+rVV10_structure_at_the_top_by_the_tetragonal_structure": {"cell_A": [[10.386, 0.0, 0.0], [0.0, 10.123, 0.0], [0.0, 0.0, 10.131]], "fractional_positions": {"Ca": "0.9972 0.0028 0.0225", "Hf": "0.9956 0.0022 0.5277; 0.0067 0.2377 0.2685; 0.0084 0.2461 0.7757; 0.9949 0.5050 0.0230; 0.9940 0.4901 0.5117; 0.0040 0.7510 0.2725; 0.0190 0.7316 0.7574; 0.2507 0.9974 0.2689; 0.2604 0.0097 0.7802; 0.2412 0.2469 0.0233; 0.2421 0.2472 0.5242; 0.2493 0.5032 0.2745; 0.2652 0.5085 0.7805; 0.2392 0.7502 0.0260; 0.2496 0.7550 0.5233; 0.4967 0.0039 0.0273; 0.4912 0.0062 0.5235; 0.4978 0.2467 0.2734; 0.5089 0.2572 0.7748; 0.4923 0.5071 0.0321; 0.4890 0.4996 0.5191; 0.5051 0.7461 0.2828; 0.5156 0.7490 0.7769; 0.7514 0.9987 0.2694; 0.7423 0.0149 0.7623; 0.7430 0.2396 0.0244; 0.7477 0.2508 0.5125; 0.7549 0.4948 0.2700; 0.7587 0.5025 0.7696; 0.7415 0.7408 0.0350; 0.7556 0.7513 0.5240", "O": "0.1466 0.1238 0.1520; 0.0994 0.1152 0.3968; 0.1478 0.1096 0.6421; 0.1171 0.1272 0.8902; 0.0847 0.3610 0.1277; 0.1504 0.3658 0.3822; 0.0860 0.3530 0.6240; 0.1658 0.3678 0.8784; 0.1434 0.6124 0.1412; 0.0994 0.6167 0.3925; 0.1549 0.6174 0.6470; 0.1130 0.6165 0.8952; 0.1055 0.8580 0.1418; 0.1571 0.8635 0.3816; 0.0946 0.8552 0.6206; 0.1484 0.8655 0.8758; 0.3938 0.1357 0.1428; 0.3482 0.1286 0.3935; 0.3973 0.1410 0.6443; 0.3603 0.1419 0.8955; 0.3373 0.3919 0.1281; 0.3990 0.3827 0.3810; 0.3371 0.3916 0.6288; 0.4175 0.3998 0.8790; 0.3924 0.6387 0.1486; 0.3505 0.6285 0.3953; 0.4084 0.6393 0.6450; 0.3608 0.6438 0.8961; 0.3455 0.8919 0.1252; 0.4037 0.8822 0.3867; 0.3425 0.8934 0.6315; 0.4173 0.8956 0.8771; 0.6396 0.1135 0.1446; 0.5994 0.1239 0.3940; 0.6434 0.1403 0.6430; 0.6034 0.1216 0.8938; 0.5894 0.3626 0.1351; 0.6462 0.3734 0.3888; 0.5933 0.3918 0.6463; 0.6680 0.3634 0.8823; 0.6390 0.6166 0.1604; 0.6012 0.6302 0.4147; 0.6627 0.6467 0.6660; 0.6089 0.6229 0.9096; 0.5939 0.8646 0.1426; 0.6547 0.8729 0.3961; 0.5982 0.8912 0.6500; 0.6837 0.8746 0.8965; 0.8798 0.1402 0.1548; 0.8496 0.1169 0.4025; 0.8949 0.1308 0.6460; 0.8542 0.1298 0.8905; 0.8345 0.3950 0.1144; 0.8978 0.3715 0.3747; 0.8371 0.3884 0.6218; 0.9184 0.4013 0.8661; 0.8936 0.6278 0.1501; 0.8473 0.6196 0.3992; 0.9068 0.6211 0.6401; 0.8649 0.6580 0.8941; 0.8465 0.8751 0.1411; 0.9031 0.8710 0.3986; 0.8560 0.8766 0.6647"}}, "notes_on_the_results": {"doubts": ["In LDA the band with the layers changing roles settled on another way than in r²SCAN+rVV10, so its top (68.7 meV per formula unit) isn't counted as this route's barrier."]}, "run_times": ["tighter r²SCAN+rVV10 relaxations of the phases in our DFT code, 5 runs (95 atoms): 109 to 171 s each on 8 vCPUs (Intel Xeon).", "one route's r²SCAN+rVV10 relaxations and elastic bands in our DFT code, with starts and steps from PET-MAD, 3 runs (95 atoms): 907 to 1,140 s each on 4 vCPUs (AMD EPYC).", "a search for paths with PET-MAD, and its r²SCAN+rVV10 saddles in our DFT code (95 atoms): 1,124 s on 8 vCPUs (AMD EPYC).", "a search for paths with PET-MAD, and its r²SCAN+rVV10 saddles in our DFT code (95 atoms): 1,127 s on 16 vCPUs (AMD EPYC).", "r²SCAN+rVV10 single points in our DFT code, with a search for lower electronic states and Bader charges (95 atoms): 1,240 s on 8 vCPUs (AMD EPYC).", "the phases, bands and saddle relaxed again in r²SCAN, in our DFT code, with steps from PET-MAD (95 atoms): 2,630 s on 4 vCPUs (AMD EPYC).", "tighter r²SCAN relaxations of the phases in our DFT code (95 atoms): 724 s on 8 vCPUs (Intel Xeon).", "r²SCAN single points in our DFT code, with a search for lower electronic states (95 atoms): 617 s on 16 vCPUs (Intel Xeon 6975P-C).", "the phases, bands and saddle relaxed again in PBEsol, in our DFT code, with steps from PET-MAD (95 atoms): 1,438 s on 4 vCPUs (AMD EPYC).", "tighter PBEsol relaxations of the phases in our DFT code (95 atoms): 271 s on 8 vCPUs (Intel Xeon).", "PBEsol single points in our DFT code, with a search for lower electronic states (95 atoms): 151 s on 8 vCPUs (AMD EPYC).", "the phases, bands and saddle relaxed again in LDA, in our DFT code, with steps from PET-MAD (95 atoms): 4,028 s on 4 vCPUs (AMD EPYC).", "tighter LDA relaxations of the phases in our DFT code (95 atoms): 240 s on 8 vCPUs (Intel Xeon).", "LDA single points in our DFT code, with a search for lower electronic states (95 atoms): 156 s on 8 vCPUs (AMD EPYC).", "HSE06 single points in our DFT code, with a search for lower electronic states (95 atoms): 82 s on one H200.", "r²SCAN+rVV10 single points in our DFT code, with a search for lower electronic states and Berry phases (95 atoms): 1,409 s on 8 vCPUs (AMD EPYC).", "r²SCAN single points in our DFT code, with a search for lower electronic states and Berry phases (95 atoms): 2,080 s on 8 vCPUs (AMD EPYC).", "PBEsol single points in our DFT code, with a search for lower electronic states and Berry phases (95 atoms): 500 s on 8 vCPUs (AMD EPYC).", "LDA single points in our DFT code, with a search for lower electronic states and Berry phases (95 atoms): 440 s on 8 vCPUs (AMD EPYC).", "one route's r²SCAN+rVV10 relaxations and elastic bands in our DFT code, with starts and steps from PET-MAD (95 atoms): 614 s on 8 vCPUs (Intel Xeon).", "r²SCAN+rVV10 single points in our DFT code, with a search for lower electronic states (95 atoms): 83 s on 16 vCPUs (AMD EPYC).", "HSE06 single points in our DFT code, with a search for lower electronic states, 2 runs (95 atoms): 52 to 80 s each on one H100."]}